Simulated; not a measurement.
{"material": "monolayer MoTe₂ on ZrC(100)", "family": "contacts to monolayer semiconductors", "design": {"channel": "MoTe2", "contact": "ZrC", "face": null}, "system": "monolayer MoTe₂ on ZrC(100)", "channel": "MoTe₂", "contact": "ZrC", "contact_structure": "rock salt", "contact_face": "(100)", "method": "One unstrained sheet on a slab of the contact, relaxed in r²SCAN+rVV10 by our DFT code, with 0.1 eV of Gaussian smearing, from a structure that the learned potential PET-MAD had chosen and relaxed. The free sheet's HSE06 band edges, with spin–orbit shifts from r²SCAN in VASP, are placed by the electrostatic potential at the sheet's innermost atoms. The values are the cells' weighted mean.", "check_against_measurements": {"summary": "Against published spectra of 18 monolayers on clean conductors (such as those of Bruix et al.), hole barriers were 0.20 eV off (root mean square, and 0.64 at worst), and the change from one channel to another 0.13 eV off, while three monolayer transistors' electron barriers (Xing et al. and Liu et al.) were 0.16 to 0.63 eV under the calculated ones. The change from one contact to another is much less sure: in those spectra it was 0.23 eV off, no better than predicting no change (0.20), and in devices, mostly of thicker flakes that were calculated as one sheet, it was 0.34 eV off against 0.42, a gain that rests on one laboratory's series, with only 5 of 14 large calculated changes measured at half their size or more. One more measured contact gave no result, as its relaxation didn't settle. A later comparison, with one spectrum each of MoSSe, WSSe, PtTe₂, phosphorene, arsenene and PbI₂ (such as that of Sakano et al.), was worse: their hole barriers were 0.38 eV off (0.73 for phosphorene), and a change of channel 0.41 eV, against 0.73 for predicting none. Beyond those, only the dichalcogenides of Mo and W, PtSe₂, InSe and GaSe were compared. The other properties, the metallic compounds and most of the other contacts weren't.", "properties": {"electron barrier": {"bar": "missed, with an error of 0.23 eV in a change of contact in spectra, against 0.20 for predicting no change, though it met the bar in devices and, over all the spectra, for a change of channel", "least_change_taken_as_resolved": "0.45 eV"}, "hole barrier": {"bar": "missed, with an error of 0.23 eV in a change of contact in spectra, against 0.20 for predicting no change, though it met the bar in devices and, over all the spectra, for a change of channel", "least_change_taken_as_resolved": "0.45 eV"}}, "failed": {"a barrier's change between two contacts, against spectra": "an error in a change of 0.23 eV, against a bar of 0.40 and 0.20 for predicting no change, though it beat that against devices"}}, "limits": "This is an ideal, clean and static contact to an undoped sheet, unlike a metal that is evaporated straight onto one. The free sheet's edges are moved rigidly, which leaves out the contact's screening of the gap and the mixing of their states. Barriers read from transistors can be far lower. Only pure Fe, Co and Ni have spin, and no charge density wave is looked for. The sheet can shift one thin slab's work function by up to about 0.3 eV.", "caution": "Some of these results are doubtful; see the notes after them.", "definitions": "The electron barrier is the sheet's conduction edge less the Fermi level, and the hole barrier the Fermi level less its valence edge. The spacing is between the two facing planes of atoms. The work of separation parts the two without letting either relax.", "free_sheet": {"structure": "2H", "lattice_A": [3.539, 3.539], "ionisation_energy_eV": 5.079, "electron_affinity_eV": 3.703}, "values": {"electron_barrier_eV": 0.347, "hole_barrier_eV": 1.029, "work_function_of_slab_underside_eV": 4.007, "vacuum_level_change_on_adding_sheet_eV": 0.041, "rigid_work_of_separation_J_per_m2": 0.515, "spacing_between_outer_planes_A": 3.312}, "cells": [{"contact_thickness": "4 planes", "contact_strains": [0.0247, -0.0431], "area_A2": 130.14, "weight": 0.5, "values": {"electron_barrier_eV": 0.298, "hole_barrier_eV": 1.078, "work_function_of_slab_underside_eV": 3.941, "vacuum_level_change_on_adding_sheet_eV": 0.056, "rigid_work_of_separation_J_per_m2": 0.518, "spacing_between_outer_planes_A": 3.307}, "largest_force_eV_per_A": 0.006, "structure_from_learned_potential": {"cell_A": [[-10.616, 0.0, 0.0], [3.539, -12.259, 0.0], [0.0, 0.0, 28.033]], "symbols": ["Mo", "Te", "Te", "Mo", "Te", "Te", "Mo", "Te", "Te", "Mo", "Te", "Te", "Mo", "Te", "Te", "Mo", "Te", "Te", "Mo", "Te", "Te", "Mo", "Te", "Te", "Mo", "Te", "Te", "Mo", "Te", "Te", "Mo", "Te", "Te", "Mo", "Te", "Te", "Zr", "Zr", "Zr", "Zr", "Zr", "Zr", "Zr", "Zr", "Zr", "Zr", "Zr", "Zr", "C", "C", "C", "C", "C", "C", "C", "C", "C", "C", "C", "C", "Zr", "Zr", "Zr", "Zr", "Zr", "Zr", "Zr", "Zr", "Zr", "Zr", "Zr", "Zr", "C", "C", "C", "C", "C", "C", "C", "C", "C", "C", "C", "C", "Zr", "Zr", "Zr", "Zr", "Zr", "Zr", "Zr", "Zr", "Zr", "Zr", "Zr", "Zr", "C", "C", "C", "C", "C", "C", "C", "C", "C", "C", "C", "C", "Zr", "Zr", "Zr", "Zr", "Zr", "Zr", "Zr", "Zr", "Zr", "Zr", "Zr", "Zr", "C", "C", "C", "C", "C", "C", "C", "C", "C", "C", "C", "C"], "positions_A": [[-14.224, -9.63, 19.244], [-14.255, -7.573, 21.012], [-14.283, -7.626, 17.407], [-16.031, -6.578, 19.21], [-16.008, -4.518, 20.97], [-16.026, -4.562, 17.363], [-17.777, -3.517, 19.174], [-17.742, -1.484, 20.988], [-17.74, -1.459, 17.391], [-10.707, -9.611, 19.237], [-10.741, -7.557, 21.004], [-10.743, -7.579, 17.417], [-12.518, -6.548, 19.189], [-12.492, -4.498, 20.956], [-12.491, -4.508, 17.357], [-14.258, -3.489, 19.151], [-14.221, -1.469, 20.975], [-14.209, -1.419, 17.371], [-15.982, -0.429, 19.197], [-15.994, 1.594, 21.024], [-15.997, 1.619, 17.418], [-7.152, -9.633, 19.264], [-7.187, -7.569, 21.019], [-7.197, -7.62, 17.439], [-8.967, -6.557, 19.213], [-8.948, -4.504, 20.973], [-8.942, -4.528, 17.38], [-10.713, -3.486, 19.165], [-10.689, -1.468, 20.987], [-10.662, -1.409, 17.395], [-12.45, -0.418, 19.203], [-12.474, 1.603, 21.026], [-12.453, 1.652, 17.443], [-8.896, -0.449, 19.221], [-8.91, 1.588, 21.033], [-8.909, 1.601, 17.454], [-6.494, -2.04, 14.021], [-3.249, -1.028, 14.025], [-0.004, -0.006, 14.004], [-5.598, -5.1, 14.024], [-2.354, -4.09, 14.026], [0.885, -3.067, 14.004], [-4.712, -8.166, 14.009], [-1.467, -7.153, 14.008], [1.777, -6.129, 14.003], [-3.838, -11.235, 14.003], [-0.591, -10.221, 14.006], [2.657, -9.196, 14.004], [-5.907, -10.205, 14.018], [-2.65, -9.191, 14.022], [0.609, -8.184, 14.018], [-8.564, -1.014, 14.019], [-1.778, -12.259, 14.024], [1.47, -11.254, 14.016], [-7.658, -4.074, 14.017], [-4.424, -3.062, 14.025], [-1.188, -2.058, 14.021], [-6.767, -7.136, 14.014], [-3.526, -6.124, 14.024], [-0.282, -5.119, 14.021], [-8.552, -1.022, 11.706], [-1.769, -12.259, 11.706], [1.474, -11.237, 11.706], [-7.667, -4.086, 11.706], [-4.424, -3.065, 11.706], [-1.18, -2.043, 11.706], [-6.783, -7.151, 11.706], [-3.539, -6.129, 11.706], [-0.295, -5.108, 11.706], [-5.898, -10.216, 11.706], [-2.654, -9.194, 11.706], [0.59, -8.172, 11.706], [2.654, -9.194, 11.742], [-4.718, -8.172, 11.742], [-1.474, -7.151, 11.742], [3.539, -12.259, 11.742], [-3.834, -11.237, 11.742], [-0.59, -10.216, 11.742], [0.885, -3.065, 11.742], [-6.488, -2.043, 11.742], [-3.244, -1.022, 11.742], [1.769, -6.129, 11.742], [-5.603, -5.108, 11.742], [-2.359, -4.086, 11.742], [3.539, -12.259, 9.379], [-3.834, -11.237, 9.379], [-0.59, -10.216, 9.379], [0.885, -3.065, 9.379], [-6.488, -2.043, 9.379], [-3.244, -1.022, 9.379], [1.769, -6.129, 9.379], [-5.603, -5.108, 9.379], [-2.359, -4.086, 9.379], [2.654, -9.194, 9.379], [-4.718, -8.172, 9.379], [-1.474, -7.151, 9.379], [0.59, -8.172, 9.34], [-6.783, -7.151, 9.34], [-3.539, -6.129, 9.34], [1.474, -11.237, 9.34], [-5.898, -10.216, 9.34], [-2.654, -9.194, 9.34], [-1.18, -2.043, 9.34], [-8.552, -1.022, 9.34], [-1.769, -12.259, 9.34], [-0.295, -5.108, 9.34], [-7.667, -4.086, 9.34], [-4.424, -3.065, 9.34], [1.474, -11.237, 7.073], [-5.898, -10.216, 7.073], [-2.654, -9.194, 7.073], [-1.18, -2.043, 7.073], [-8.552, -1.022, 7.073], [-1.769, -12.259, 7.073], [-0.295, -5.108, 7.073], [-7.667, -4.086, 7.073], [-4.424, -3.065, 7.073], [0.59, -8.172, 7.073], [-6.783, -7.151, 7.073], [-3.539, -6.129, 7.073], [-1.474, -7.151, 7.0], [1.769, -6.129, 7.0], [-5.603, -5.108, 7.0], [-0.59, -10.216, 7.0], [2.654, -9.194, 7.0], [-4.718, -8.172, 7.0], [-3.244, -1.022, 7.0], [0.0, 0.0, 7.0], [-3.834, -11.237, 7.0], [-2.359, -4.086, 7.0], [0.885, -3.065, 7.0], [-6.488, -2.043, 7.0]]}, "structure_after_dft": {"cell_A": [[-10.616, 0.0, 0.0], [3.539, -12.259, 0.0], [0.0, 0.0, 28.033]], "symbols": ["Mo", "Te", "Te", "Mo", "Te", "Te", "Mo", "Te", "Te", "Mo", "Te", "Te", "Mo", "Te", "Te", "Mo", "Te", "Te", "Mo", "Te", "Te", "Mo", "Te", "Te", "Mo", "Te", "Te", "Mo", "Te", "Te", "Mo", "Te", "Te", "Mo", "Te", "Te", "Zr", "Zr", "Zr", "Zr", "Zr", "Zr", "Zr", "Zr", "Zr", "Zr", "Zr", "Zr", "C", "C", "C", "C", "C", "C", "C", "C", "C", "C", "C", "C", "Zr", "Zr", "Zr", "Zr", "Zr", "Zr", "Zr", "Zr", "Zr", "Zr", "Zr", "Zr", "C", "C", "C", "C", "C", "C", "C", "C", "C", "C", "C", "C", "Zr", "Zr", "Zr", "Zr", "Zr", "Zr", "Zr", "Zr", "Zr", "Zr", "Zr", "Zr", "C", "C", "C", "C", "C", "C", "C", "C", "C", "C", "C", "C", "Zr", "Zr", "Zr", "Zr", "Zr", "Zr", "Zr", "Zr", "Zr", "Zr", "Zr", "Zr", "C", "C", "C", "C", "C", "C", "C", "C", "C", "C", "C", "C"], "positions_A": [[-14.208, -9.634, 19.195], [-14.261, -7.574, 20.965], [-14.305, -7.628, 17.361], [-16.042, -6.584, 19.166], [-16.018, -4.514, 20.918], [-16.041, -4.573, 17.318], [-17.784, -3.523, 19.118], [-17.736, -1.488, 20.93], [-17.728, -1.473, 17.333], [-10.692, -9.604, 19.19], [-10.755, -7.546, 20.955], [-10.763, -7.572, 17.376], [-12.536, -6.54, 19.135], [-12.503, -4.483, 20.896], [-12.522, -4.496, 17.306], [-14.272, -3.477, 19.096], [-14.221, -1.457, 20.92], [-14.21, -1.404, 17.317], [-15.975, -0.425, 19.139], [-15.979, 1.594, 20.975], [-15.971, 1.632, 17.37], [-7.13, -9.645, 19.221], [-7.194, -7.575, 20.977], [-7.198, -7.638, 17.405], [-8.975, -6.566, 19.161], [-8.964, -4.5, 20.913], [-8.955, -4.54, 17.332], [-10.726, -3.48, 19.098], [-10.686, -1.463, 20.925], [-10.663, -1.394, 17.337], [-12.448, -0.407, 19.147], [-12.462, 1.606, 20.984], [-12.431, 1.666, 17.401], [-8.882, -0.455, 19.161], [-8.887, 1.573, 20.988], [-8.878, 1.594, 17.405], [-6.498, -2.033, 14.047], [-3.252, -1.035, 14.05], [-0.006, -0.01, 14.026], [-5.596, -5.093, 14.05], [-2.347, -4.096, 14.049], [0.888, -3.066, 14.021], [-4.706, -8.16, 14.035], [-1.459, -7.157, 14.026], [1.777, -6.121, 14.019], [-3.846, -11.232, 14.022], [-0.604, -10.229, 14.029], [2.651, -9.195, 14.026], [-5.913, -10.206, 14.058], [-2.656, -9.194, 14.063], [0.604, -8.183, 14.058], [-8.568, -1.013, 14.059], [-1.785, -12.26, 14.066], [1.462, -11.255, 14.063], [-7.659, -4.072, 14.059], [-4.423, -3.065, 14.076], [-1.187, -2.058, 14.062], [-6.77, -7.134, 14.062], [-3.522, -6.127, 14.069], [-0.28, -5.117, 14.059], [-8.552, -1.022, 11.726], [-1.769, -12.259, 11.726], [1.474, -11.237, 11.726], [-7.667, -4.086, 11.726], [-4.424, -3.065, 11.726], [-1.18, -2.043, 11.726], [-6.783, -7.151, 11.726], [-3.539, -6.129, 11.726], [-0.295, -5.108, 11.726], [-5.898, -10.216, 11.726], [-2.654, -9.194, 11.726], [0.59, -8.172, 11.726], [2.654, -9.194, 11.748], [-4.718, -8.172, 11.748], [-1.474, -7.151, 11.748], [3.539, -12.259, 11.748], [-3.834, -11.237, 11.748], [-0.59, -10.216, 11.748], [0.885, -3.065, 11.748], [-6.488, -2.043, 11.748], [-3.244, -1.022, 11.748], [1.769, -6.129, 11.748], [-5.603, -5.108, 11.748], [-2.359, -4.086, 11.748], [3.539, -12.259, 9.392], [-3.834, -11.237, 9.392], [-0.59, -10.216, 9.392], [0.885, -3.065, 9.392], [-6.488, -2.043, 9.392], [-3.244, -1.022, 9.392], [1.769, -6.129, 9.392], [-5.603, -5.108, 9.392], [-2.359, -4.086, 9.392], [2.654, -9.194, 9.392], [-4.718, -8.172, 9.392], [-1.474, -7.151, 9.392], [0.59, -8.172, 9.362], [-6.783, -7.151, 9.362], [-3.539, -6.129, 9.362], [1.474, -11.237, 9.362], [-5.898, -10.216, 9.362], [-2.654, -9.194, 9.362], [-1.18, -2.043, 9.362], [-8.552, -1.022, 9.362], [-1.769, -12.259, 9.362], [-0.295, -5.108, 9.362], [-7.667, -4.086, 9.362], [-4.424, -3.065, 9.362], [1.474, -11.237, 7.095], [-5.898, -10.216, 7.095], [-2.654, -9.194, 7.095], [-1.18, -2.043, 7.095], [-8.552, -1.022, 7.095], [-1.769, -12.259, 7.095], [-0.295, -5.108, 7.095], [-7.667, -4.086, 7.095], [-4.424, -3.065, 7.095], [0.59, -8.172, 7.095], [-6.783, -7.151, 7.095], [-3.539, -6.129, 7.095], [-1.474, -7.151, 7.036], [1.769, -6.129, 7.036], [-5.603, -5.108, 7.036], [-0.59, -10.216, 7.036], [2.654, -9.194, 7.036], [-4.718, -8.172, 7.036], [-3.244, -1.022, 7.036], [0.0, 0.0, 7.036], [-3.834, -11.237, 7.036], [-2.359, -4.086, 7.036], [0.885, -3.065, 7.036], [-6.488, -2.043, 7.036]]}}, {"contact_thickness": "5 planes", "contact_strains": [0.0247, -0.0431], "area_A2": 130.14, "weight": 0.5, "values": {"electron_barrier_eV": 0.397, "hole_barrier_eV": 0.979, "work_function_of_slab_underside_eV": 4.073, "vacuum_level_change_on_adding_sheet_eV": 0.026, "rigid_work_of_separation_J_per_m2": 0.511, "spacing_between_outer_planes_A": 3.317}, "largest_force_eV_per_A": 0.005, "structure_from_learned_potential": {"cell_A": [[-10.616, 0.0, 0.0], [3.539, -12.259, 0.0], [0.0, 0.0, 30.407]], "symbols": ["Mo", "Te", "Te", "Mo", "Te", "Te", "Mo", "Te", "Te", "Mo", "Te", "Te", "Mo", "Te", "Te", "Mo", "Te", "Te", "Mo", "Te", "Te", "Mo", "Te", "Te", "Mo", "Te", "Te", "Mo", "Te", "Te", "Mo", "Te", "Te", "Mo", "Te", "Te", "Zr", "Zr", "Zr", "Zr", "Zr", "Zr", "Zr", "Zr", "Zr", "Zr", "Zr", "Zr", "C", "C", "C", "C", "C", "C", "C", "C", "C", "C", "C", "C", "Zr", "Zr", "Zr", "Zr", "Zr", "Zr", "Zr", "Zr", "Zr", "Zr", "Zr", "Zr", "C", "C", "C", "C", "C", "C", "C", "C", "C", "C", "C", "C", "Zr", "Zr", "Zr", "Zr", "Zr", "Zr", "Zr", "Zr", "Zr", "Zr", "Zr", "Zr", "C", "C", "C", "C", "C", "C", "C", "C", "C", "C", "C", "C", "Zr", "Zr", "Zr", "Zr", "Zr", "Zr", "Zr", "Zr", "Zr", "Zr", "Zr", "Zr", "C", "C", "C", "C", "C", "C", "C", "C", "C", "C", "C", "C", "Zr", "Zr", "Zr", "Zr", "Zr", "Zr", "Zr", "Zr", "Zr", "Zr", "Zr", "Zr", "C", "C", "C", "C", "C", "C", "C", "C", "C", "C", "C", "C"], "positions_A": [[-5.129, -10.733, 21.524], [-5.096, -8.716, 23.35], [-5.082, -8.661, 19.745], [-6.856, -7.675, 21.57], [-6.87, -5.652, 23.397], [-6.873, -5.626, 19.791], [-8.638, -4.618, 21.614], [-8.667, -2.561, 23.382], [-8.694, -2.611, 19.776], [-1.581, -10.738, 21.542], [-1.559, -8.718, 23.363], [-1.533, -8.663, 19.772], [-3.322, -7.67, 21.581], [-3.346, -5.645, 23.399], [-3.327, -5.601, 19.821], [-5.121, -4.601, 21.612], [-5.152, -2.546, 23.376], [-5.152, -2.57, 19.792], [-6.929, -1.536, 21.561], [-6.903, 0.513, 23.329], [-6.898, 0.507, 19.732], [1.968, -10.764, 21.547], [2.002, -8.733, 23.362], [2.004, -8.708, 19.763], [0.232, -7.698, 21.596], [0.218, -5.66, 23.407], [0.216, -5.652, 19.824], [-1.562, -4.624, 21.636], [-1.593, -2.56, 23.392], [-1.608, -2.614, 19.808], [-3.374, -1.551, 21.587], [-3.354, 0.503, 23.348], [-3.35, 0.477, 19.755], [0.173, -1.566, 21.578], [0.199, 0.493, 23.341], [0.182, 0.454, 19.733], [-6.481, -2.046, 16.373], [-3.238, -1.02, 16.37], [0.004, 0.006, 16.392], [-5.604, -5.114, 16.371], [-2.356, -4.087, 16.371], [0.891, -3.06, 16.377], [-4.724, -8.181, 16.389], [-1.478, -7.156, 16.369], [1.766, -6.128, 16.37], [-3.83, -11.242, 16.391], [-0.591, -10.217, 16.37], [2.648, -9.192, 16.387], [-5.899, -10.216, 16.398], [-2.664, -9.208, 16.393], [0.578, -8.163, 16.392], [-8.541, -1.019, 16.397], [-1.758, -12.269, 16.392], [1.482, -11.224, 16.391], [-7.661, -4.085, 16.394], [-4.403, -3.075, 16.389], [-1.165, -2.027, 16.387], [-6.79, -7.154, 16.397], [-3.543, -6.144, 16.389], [-0.303, -5.096, 16.392], [-8.552, -1.022, 14.072], [-1.769, -12.259, 14.072], [1.474, -11.237, 14.072], [-7.667, -4.086, 14.072], [-4.424, -3.065, 14.072], [-1.18, -2.043, 14.072], [-6.783, -7.151, 14.072], [-3.539, -6.129, 14.072], [-0.295, -5.108, 14.072], [-5.898, -10.216, 14.072], [-2.654, -9.194, 14.072], [0.59, -8.172, 14.072], [2.654, -9.194, 14.11], [-4.718, -8.172, 14.11], [-1.474, -7.151, 14.11], [3.539, -12.259, 14.11], [-3.834, -11.237, 14.11], [-0.59, -10.216, 14.11], [0.885, -3.065, 14.11], [-6.488, -2.043, 14.11], [-3.244, -1.022, 14.11], [1.769, -6.129, 14.11], [-5.603, -5.108, 14.11], [-2.359, -4.086, 14.11], [3.539, -12.259, 11.723], [-3.834, -11.237, 11.723], [-0.59, -10.216, 11.723], [0.885, -3.065, 11.723], [-6.488, -2.043, 11.723], [-3.244, -1.022, 11.723], [1.769, -6.129, 11.723], [-5.603, -5.108, 11.723], [-2.359, -4.086, 11.723], [2.654, -9.194, 11.723], [-4.718, -8.172, 11.723], [-1.474, -7.151, 11.723], [0.59, -8.172, 11.719], [-6.783, -7.151, 11.719], [-3.539, -6.129, 11.719], [1.474, -11.237, 11.719], [-5.898, -10.216, 11.719], [-2.654, -9.194, 11.719], [-1.18, -2.043, 11.719], [-8.552, -1.022, 11.719], [-1.769, -12.259, 11.719], [-0.295, -5.108, 11.719], [-7.667, -4.086, 11.719], [-4.424, -3.065, 11.719], [1.474, -11.237, 9.386], [-5.898, -10.216, 9.386], [-2.654, -9.194, 9.386], [-1.18, -2.043, 9.386], [-8.552, -1.022, 9.386], [-1.769, -12.259, 9.386], [-0.295, -5.108, 9.386], [-7.667, -4.086, 9.386], [-4.424, -3.065, 9.386], [0.59, -8.172, 9.386], [-6.783, -7.151, 9.386], [-3.539, -6.129, 9.386], [-1.474, -7.151, 9.349], [1.769, -6.129, 9.349], [-5.603, -5.108, 9.349], [-0.59, -10.216, 9.349], [2.654, -9.194, 9.349], [-4.718, -8.172, 9.349], [-3.244, -1.022, 9.349], [0.0, 0.0, 9.349], [-3.834, -11.237, 9.349], [-2.359, -4.086, 9.349], [0.885, -3.065, 9.349], [-6.488, -2.043, 9.349], [-0.59, -10.216, 7.08], [2.654, -9.194, 7.08], [-4.718, -8.172, 7.08], [-3.244, -1.022, 7.08], [3.539, -12.259, 7.08], [-3.834, -11.237, 7.08], [-2.359, -4.086, 7.08], [0.885, -3.065, 7.08], [-6.488, -2.043, 7.08], [-1.474, -7.151, 7.08], [1.769, -6.129, 7.08], [-5.603, -5.108, 7.08], [-3.539, -6.129, 7.0], [-0.295, -5.108, 7.0], [-7.667, -4.086, 7.0], [-2.654, -9.194, 7.0], [0.59, -8.172, 7.0], [-6.783, -7.151, 7.0], [-1.769, -12.259, 7.0], [1.474, -11.237, 7.0], [-5.898, -10.216, 7.0], [-4.424, -3.065, 7.0], [-1.18, -2.043, 7.0], [-8.552, -1.022, 7.0]]}, "structure_after_dft": {"cell_A": [[-10.616, 0.0, 0.0], [3.539, -12.259, 0.0], [0.0, 0.0, 30.407]], "symbols": ["Mo", "Te", "Te", "Mo", "Te", "Te", "Mo", "Te", "Te", "Mo", "Te", "Te", "Mo", "Te", "Te", "Mo", "Te", "Te", "Mo", "Te", "Te", "Mo", "Te", "Te", "Mo", "Te", "Te", "Mo", "Te", "Te", "Mo", "Te", "Te", "Mo", "Te", "Te", "Zr", "Zr", "Zr", "Zr", "Zr", "Zr", "Zr", "Zr", "Zr", "Zr", "Zr", "Zr", "C", "C", "C", "C", "C", "C", "C", "C", "C", "C", "C", "C", "Zr", "Zr", "Zr", "Zr", "Zr", "Zr", "Zr", "Zr", "Zr", "Zr", "Zr", "Zr", "C", "C", "C", "C", "C", "C", "C", "C", "C", "C", "C", "C", "Zr", "Zr", "Zr", "Zr", "Zr", "Zr", "Zr", "Zr", "Zr", "Zr", "Zr", "Zr", "C", "C", "C", "C", "C", "C", "C", "C", "C", "C", "C", "C", "Zr", "Zr", "Zr", "Zr", "Zr", "Zr", "Zr", "Zr", "Zr", "Zr", "Zr", "Zr", "C", "C", "C", "C", "C", "C", "C", "C", "C", "C", "C", "C", "Zr", "Zr", "Zr", "Zr", "Zr", "Zr", "Zr", "Zr", "Zr", "Zr", "Zr", "Zr", "C", "C", "C", "C", "C", "C", "C", "C", "C", "C", "C", "C"], "positions_A": [[-5.141, -10.722, 21.47], [-5.094, -8.706, 23.299], [-5.08, -8.647, 19.693], [-6.847, -7.67, 21.516], [-6.857, -5.651, 23.35], [-6.848, -5.612, 19.746], [-8.624, -4.621, 21.566], [-8.674, -2.56, 23.334], [-8.717, -2.612, 19.73], [-1.59, -10.736, 21.476], [-1.553, -8.718, 23.303], [-1.531, -8.652, 19.717], [-3.317, -7.662, 21.528], [-3.334, -5.645, 23.361], [-3.305, -5.592, 19.782], [-5.106, -4.596, 21.567], [-5.166, -2.536, 23.329], [-5.171, -2.565, 19.752], [-6.947, -1.528, 21.506], [-6.912, 0.526, 23.271], [-6.927, 0.519, 19.679], [1.962, -10.769, 21.491], [2.009, -8.736, 23.306], [2.017, -8.717, 19.707], [0.247, -7.704, 21.538], [0.24, -5.674, 23.363], [0.244, -5.657, 19.777], [-1.542, -4.637, 21.596], [-1.601, -2.566, 23.351], [-1.61, -2.634, 19.772], [-3.381, -1.562, 21.536], [-3.368, 0.504, 23.289], [-3.359, 0.461, 19.704], [0.161, -1.571, 21.534], [0.189, 0.497, 23.289], [0.167, 0.446, 19.689], [-6.472, -2.05, 16.385], [-3.237, -1.01, 16.383], [0.006, 0.012, 16.414], [-5.616, -5.121, 16.388], [-2.36, -4.083, 16.389], [0.898, -3.054, 16.399], [-4.728, -8.187, 16.411], [-1.481, -7.157, 16.385], [1.758, -6.126, 16.383], [-3.822, -11.248, 16.41], [-0.589, -10.214, 16.381], [2.642, -9.186, 16.409], [-5.898, -10.219, 16.441], [-2.663, -9.208, 16.426], [0.574, -8.163, 16.426], [-8.536, -1.022, 16.435], [-1.756, -12.266, 16.425], [1.48, -11.222, 16.427], [-7.666, -4.088, 16.429], [-4.409, -3.073, 16.423], [-1.167, -2.026, 16.428], [-6.797, -7.155, 16.432], [-3.551, -6.144, 16.427], [-0.308, -5.097, 16.425], [-8.552, -1.022, 14.088], [-1.769, -12.259, 14.088], [1.474, -11.237, 14.088], [-7.667, -4.086, 14.088], [-4.424, -3.065, 14.088], [-1.18, -2.043, 14.088], [-6.783, -7.151, 14.088], [-3.539, -6.129, 14.088], [-0.295, -5.108, 14.088], [-5.898, -10.216, 14.088], [-2.654, -9.194, 14.088], [0.59, -8.172, 14.088], [2.654, -9.194, 14.12], [-4.718, -8.172, 14.12], [-1.474, -7.151, 14.12], [3.539, -12.259, 14.12], [-3.834, -11.237, 14.12], [-0.59, -10.216, 14.12], [0.885, -3.065, 14.12], [-6.488, -2.043, 14.12], [-3.244, -1.022, 14.12], [1.769, -6.129, 14.12], [-5.603, -5.108, 14.12], [-2.359, -4.086, 14.12], [3.539, -12.259, 11.742], [-3.834, -11.237, 11.742], [-0.59, -10.216, 11.742], [0.885, -3.065, 11.742], [-6.488, -2.043, 11.742], [-3.244, -1.022, 11.742], [1.769, -6.129, 11.742], [-5.603, -5.108, 11.742], [-2.359, -4.086, 11.742], [2.654, -9.194, 11.742], [-4.718, -8.172, 11.742], [-1.474, -7.151, 11.742], [0.59, -8.172, 11.736], [-6.783, -7.151, 11.736], [-3.539, -6.129, 11.736], [1.474, -11.237, 11.736], [-5.898, -10.216, 11.736], [-2.654, -9.194, 11.736], [-1.18, -2.043, 11.736], [-8.552, -1.022, 11.736], [-1.769, -12.259, 11.736], [-0.295, -5.108, 11.736], [-7.667, -4.086, 11.736], [-4.424, -3.065, 11.736], [1.474, -11.237, 9.395], [-5.898, -10.216, 9.395], [-2.654, -9.194, 9.395], [-1.18, -2.043, 9.395], [-8.552, -1.022, 9.395], [-1.769, -12.259, 9.395], [-0.295, -5.108, 9.395], [-7.667, -4.086, 9.395], [-4.424, -3.065, 9.395], [0.59, -8.172, 9.395], [-6.783, -7.151, 9.395], [-3.539, -6.129, 9.395], [-1.474, -7.151, 9.357], [1.769, -6.129, 9.357], [-5.603, -5.108, 9.357], [-0.59, -10.216, 9.357], [2.654, -9.194, 9.357], [-4.718, -8.172, 9.357], [-3.244, -1.022, 9.357], [0.0, 0.0, 9.357], [-3.834, -11.237, 9.357], [-2.359, -4.086, 9.357], [0.885, -3.065, 9.357], [-6.488, -2.043, 9.357], [-0.59, -10.216, 7.098], [2.654, -9.194, 7.098], [-4.718, -8.172, 7.098], [-3.244, -1.022, 7.098], [3.539, -12.259, 7.098], [-3.834, -11.237, 7.098], [-2.359, -4.086, 7.098], [0.885, -3.065, 7.098], [-6.488, -2.043, 7.098], [-1.474, -7.151, 7.098], [1.769, -6.129, 7.098], [-5.603, -5.108, 7.098], [-3.539, -6.129, 7.034], [-0.295, -5.108, 7.034], [-7.667, -4.086, 7.034], [-2.654, -9.194, 7.034], [0.59, -8.172, 7.034], [-6.783, -7.151, 7.034], [-1.769, -12.259, 7.034], [1.474, -11.237, 7.034], [-5.898, -10.216, 7.034], [-4.424, -3.065, 7.034], [-1.18, -2.043, 7.034], [-8.552, -1.022, 7.034]]}}], "notes_on_the_results": {"notes": ["some of the sheet's atoms lie about a bond's length from the contact's, so mixed states may lie in its gap"]}, "run_times": ["starting structure from the learned potential PET-MAD, 2 runs (132 to 156 atoms): 52 to 78 s each on 16 vCPUs (AMD EPYC).", "r²SCAN+rVV10 relaxation in our DFT code, 2 runs (132 to 156 atoms): 386 to 733 s each on 60 vCPUs (AMD EPYC).", "r²SCAN+rVV10 single point in our DFT code, 2 runs (132 to 156 atoms): 313 to 428 s each on 60 vCPUs (Intel Xeon).", "r²SCAN+rVV10 single points on the whole and its two parts in our DFT code, 2 runs (132 to 156 atoms): 194 to 353 s each on 60 vCPUs (AMD EPYC)."]}